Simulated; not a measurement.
{"material": "amorphous Al₂O₃ on monolayer MoSe₂", "family": "amorphous insulators on monolayer channels", "design": {"channel": "MoSe2", "host": "Al", "guest": null, "share": 0.5, "nitrogen": 0}, "what": "one periodic stack of amorphous Al₂O₃ and monolayer MoSe₂, with two interfaces", "formula": "Al58Mo12H8O91Se24", "method": "A stack is periodic, with one perfect trigonal prismatic sheet of 12 formula units between the two faces of a film of the insulator. The film was melted and quenched alone by the learned potential PET-MAD, with every mass set to 25 u, and four hydrogens on each face, which extra anions balance (two H₂O in an oxide). Restraints kept it within 21 Å, the anions apart, and each hydrogen on an anion near its face. That potential, with D3's dispersion, laid the sheet on the film and set the stack's height. Then r²SCAN+rVV10 relaxed its atoms for up to about eight steps at Γ, and r²SCAN at one other k-point lined up the sheet and the film's middle by the potentials at their atoms. The insulator's edges are medians over 6 cells of the glass alone, which PET-MAD quenched and r²SCAN relaxed. They are from PBE0 with 1/ε∞ of exact exchange, in one snapshot of PET-MAD's zero-point and 300 K vibrations. The sheet is cut from the 2H crystal, as r²SCAN+rVV10 relaxes that. Its edges are the free sheet's in HSE06, each moved as spin–orbit coupling moves r²SCAN's. The code is our DFT code, but for the crystal, the spin–orbit shifts and the glass's ε∞, which are VASP's.", "check_against_measurements": {"summary": "This method failed its check, against 20 barriers for holes by photoemission on MoS₂ and WS₂ of one or more layers. A change of insulator was 1.31 eV off (root mean square), where 0.5 was allowed and predicting no change gives 1.28. The values were 1.0 eV off, and the worst, one each of TiO₂ and ZnO, 2.5 eV. Three changes of channel on silica were 0.95 eV off, against 0.57. Six conduction edges by internal photoemission were from 0.4 eV too low to 1.4 eV too high. These figures are from before hydrogen was tethered to the anions in the melt. The channel's gap, which the barrier for electrons subtracts, is unchecked, as are the density, the permittivity and the bonds.", "properties": {}}, "caveats": ["The barriers rest on the dipoles of the film's faces, which the potential and the assumed amount of hydrogen set, and the standard errors leave that out. The potential feels no long-range field, and nothing keeps a film unpolarised. So a stack's barriers are for the film's middle, between faces whose own can differ by 2 eV. An insulator that is grown on a sheet may meet it quite differently, and its screening of the sheet's gap isn't included.", "A stack has a gap if r²SCAN gives it over 0.3 eV at its one k-point. The others are averaged in, and the mean is unsound if they are the majority.", "By our own rule, a cell is partly crystallised if its cations' strongest Bragg peak is over half a perfect crystal's. Glassy ones have 0.15 to 0.4 of it, and some lie between.", "The hybrid's gaps of these glasses can miss those of real films by about 2 eV either way. Silica's is 9.9 eV against a measured 8.9 (Afanas'ev and Stesmans, 2000).", "The quick quench leaves defects in some films, such as molecules of water, or silicon with under four anions."], "this_stack": {"electron_barrier_ev": 1.742, "hole_barrier_ev": 3.709, "r2scan_gap_at_one_k_point_ev": 1.992}, "mean_of_all_stacks": {"electron_barrier_ev": 1.674, "hole_barrier_ev": 3.777, "percent_with_a_gap": 100.0}, "partly_crystallised": false, "strongest_bragg_peak_of_the_cations": 0.321, "closest_pair_across_without_hydrogen": {"atoms": "Se–O", "angstrom": 2.97}, "hydrogens_on_no_anion": 0, "quench_ps": 13.8, "structure_from_learned_potential": {"lattice_angstrom": [[11.46, 0.0, 0.0], [-5.73, 9.924, 0.0], [0.0, 0.0, 25.594]], "sites_fractional": [["Mo", 0.1541, 0.6588, 0.0659], ["Se", 0.8214, 0.3252, 0.0005], ["Se", 0.8209, 0.327, 0.1297], ["Mo", 0.3216, 0.9927, 0.0655], ["Se", 0.9884, 0.6606, 0.0009], ["Se", 0.987, 0.6576, 0.1306], ["Mo", 0.1543, 0.1584, 0.0661], ["Se", 0.8208, 0.8267, 0.0045], ["Se", 0.8215, 0.8265, 0.1308], ["Mo", 0.321, 0.4919, 0.0664], ["Se", 0.986, 0.1572, 0.002], ["Se", 0.9894, 0.1606, 0.1314], ["Mo", 0.4878, 0.8259, 0.0664], ["Se", 0.1546, 0.4919, 0.0015], ["Se", 0.1536, 0.4922, 0.1308], ["Mo", 0.4872, 0.324, 0.0654], ["Se", 0.1536, 0.9919, 0.0012], ["Se", 0.1563, 0.9931, 0.1309], ["Mo", 0.6529, 0.6578, 0.067], ["Se", 0.3208, 0.3254, 0.0016], ["Se", 0.3215, 0.325, 0.1307], ["Mo", 0.8206, 0.9942, 0.0675], ["Se", 0.4879, 0.6587, 0.0021], ["Se", 0.4868, 0.6588, 0.1316], ["Mo", 0.654, 0.159, 0.0656], ["Se", 0.3213, 0.825, 0.0013], ["Se", 0.3201, 0.8256, 0.1304], ["Mo", 0.8211, 0.4924, 0.0651], ["Se", 0.4879, 0.1586, 0.0003], ["Se", 0.4874, 0.1586, 0.1304], ["Mo", 0.9892, 0.826, 0.0668], ["Se", 0.654, 0.4934, 0.001], ["Se", 0.653, 0.4888, 0.1297], ["Mo", 0.9873, 0.3251, 0.066], ["Se", 0.6549, 0.9917, 0.0016], ["Se", 0.653, 0.9936, 0.1314], ["Al", 0.1184, 0.2766, 0.4538], ["O", 0.5297, 0.0164, 0.8439], ["O", 0.9591, 0.2654, 0.6669], ["O", 0.7924, 0.1606, 0.3525], ["O", 0.344, 0.9463, 0.555], ["O", 0.7494, 0.9489, 0.6471], ["Al", 0.6808, 0.6196, 0.2964], ["Al", 0.7426, 0.5481, 0.8154], ["Al", 0.6173, 0.211, 0.8415], ["Al", 0.2031, 0.8484, 0.4305], ["O", 0.7505, 0.9632, 0.816], ["Al", 0.1987, 0.4585, 0.3575], ["O", 0.4539, 0.1817, 0.832], ["O", 0.7399, 0.7008, 0.5883], ["O", 0.1956, 0.1979, 0.4088], ["O", 0.4541, 0.5547, 0.7375], ["O", 0.8463, 0.8212, 0.8904], ["Al", 0.6426, 0.6194, 0.7333], ["O", 0.8077, 0.64, 0.4126], ["Al", 0.4276, 0.3787, 0.5122], ["O", 0.4709, 0.4981, 0.4617], ["O", 0.5024, 0.8863, 0.5823], ["O", 0.8453, 0.7504, 0.3193], ["O", 0.7177, 0.3205, 0.6806], ["O", 0.5665, 0.1426, 0.3116], ["Al", 0.4453, 0.5639, 0.3216], ["O", 0.2656, 0.7065, 0.6191], ["O", 0.9683, 0.1132, 0.3167], ["O", 0.4257, 0.258, 0.7031], ["O", 0.788, 0.1575, 0.7346], ["Al", 0.071, 0.0624, 0.2858], ["O", 0.2003, 0.2992, 0.7111], ["Al", 0.9061, 0.7962, 0.3828], ["O", 0.0287, 0.3889, 0.3337], ["O", 0.3061, 0.3972, 0.333], ["O", 0.0772, 0.7463, 0.592], ["O", 0.5262, 0.9216, 0.484], ["Al", 0.0402, 0.6982, 0.5248], ["O", 0.0476, 0.755, 0.7393], ["O", 0.6921, 0.6726, 0.8032], ["O", 0.0736, 0.8609, 0.3985], ["O", 0.5859, 0.5915, 0.363], ["O", 0.2113, 0.4541, 0.4261], ["O", 0.0239, 0.4403, 0.8651], ["O", 0.8869, 0.932, 0.5647], ["Al", 0.3184, 0.076, 0.713], ["O", 0.5087, 0.4463, 0.5678], ["Al", 0.8494, 0.0929, 0.687], ["Al", 0.1338, 0.3297, 0.6507], ["Al", 0.9072, 0.3759, 0.5063], ["Al", 0.0448, 0.071, 0.5538], ["Al", 0.8031, 0.8384, 0.8281], ["Al", 0.9437, 0.7738, 0.2605], ["Al", 0.8752, 0.0751, 0.3903], ["O", 0.4647, 0.7892, 0.7832], ["O", 0.6883, 0.751, 0.4708], ["O", 0.9269, 0.9552, 0.4014], ["O", 0.231, 0.1314, 0.3059], ["O", 0.1748, 0.0337, 0.5678], ["Al", 0.5741, 0.8915, 0.8346], ["O", 0.1661, 0.0497, 0.7397], ["O", 0.3735, 0.9848, 0.7536], ["Al", 0.1235, 0.359, 0.845], ["O", 0.3298, 0.6233, 0.3365], ["O", 0.1484, 0.2946, 0.9016], ["Al", 0.521, 0.2516, 0.4385], ["Al", 0.8406, 0.1381, 0.7969], ["O", 0.7883, 0.236, 0.8329], ["Al", 0.1332, 0.9077, 0.6169], ["O", 0.001, 0.5238, 0.6686], ["O", 0.979, 0.5262, 0.5458], ["O", 0.2838, 0.9684, 0.6552], ["O", 0.7489, 0.2346, 0.5115], ["O", 0.3011, 0.8377, 0.384], ["Al", 0.8306, 0.8432, 0.6321], ["O", 0.6321, 0.4356, 0.2891], ["Al", 0.6619, 0.0913, 0.4755], ["Al", 0.3834, 0.8414, 0.7363], ["Al", 0.101, 0.0252, 0.4325], ["O", 0.4674, 0.2737, 0.3747], ["Al", 0.0463, 0.7877, 0.8095], ["O", 0.0507, 0.7118, 0.2673], ["O", 0.5681, 0.8999, 0.3714], ["O", 0.2584, 0.493, 0.8168], ["O", 0.4233, 0.2231, 0.4979], ["Al", 0.9721, 0.8802, 0.7237], ["O", 0.0011, 0.8998, 0.653], ["O", 0.0252, 0.2148, 0.8012], ["O", 0.002, 0.9372, 0.2418], ["O", 0.7821, 0.7599, 0.6999], ["Al", 0.6301, 0.5854, 0.4305], ["Al", 0.9011, 0.3342, 0.3864], ["O", 0.9174, 0.4443, 0.4415], ["O", 0.1941, 0.7539, 0.4881], ["O", 0.9437, 0.0363, 0.721], ["O", 0.9526, 0.8723, 0.7948], ["O", 0.5451, 0.6233, 0.2677], ["Al", 0.3344, 0.5978, 0.6033], ["O", 0.9471, 0.449, 0.7603], ["O", 0.2642, 0.3675, 0.5106], ["Al", 0.3518, 0.6086, 0.7716], ["Al", 0.606, 0.3003, 0.3308], ["O", 0.1421, 0.4635, 0.5999], ["O", 0.5854, 0.1408, 0.4238], ["Al", 0.7972, 0.4846, 0.4184], ["O", 0.6744, 0.4834, 0.7531], ["Al", 0.0807, 0.5883, 0.6081], ["Al", 0.3716, 0.8925, 0.6207], ["O", 0.5115, 0.6814, 0.6252], ["O", 0.9762, 0.239, 0.4139], ["O", 0.8772, 0.2465, 0.2381], ["Al", 0.3045, 0.2482, 0.3544], ["O", 0.4733, 0.8892, 0.6778], ["O", 0.2436, 0.6678, 0.7371], ["Al", 0.3501, 0.5531, 0.4698], ["Al", 0.6073, 0.069, 0.3611], ["O", 0.7493, 0.0181, 0.4422], ["Al", 0.3852, 0.8202, 0.5247], ["Al", 0.3036, 0.0566, 0.5229], ["Al", 0.8736, 0.347, 0.7001], ["Al", 0.8081, 0.7813, 0.5246], ["Al", 0.8849, 0.428, 0.827], ["Al", 0.5756, 0.8553, 0.6347], ["O", 0.442, 0.7026, 0.432], ["O", 0.3165, 0.4467, 0.639], ["Al", 0.6088, 0.37, 0.6997], ["O", 0.9211, 0.6157, 0.8276], ["Al", 0.097, 0.1565, 0.7497], ["Al", 0.9206, 0.2303, 0.2996], ["Al", 0.3841, 0.4033, 0.6947], ["Al", 0.3982, 0.7678, 0.3767], ["O", 0.5706, 0.7892, 0.8845], ["Al", 0.0638, 0.6103, 0.7282], ["O", 0.2366, 0.0024, 0.4612], ["O", 0.7153, 0.3966, 0.8463], ["O", 0.7696, 0.3801, 0.3635], ["Al", 0.5815, 0.5748, 0.61], ["O", 0.7847, 0.6482, 0.2334], ["O", 0.6431, 0.4229, 0.4502], ["O", 0.0942, 0.2139, 0.5949], ["O", 0.9344, 0.7527, 0.503], ["Al", 0.367, 0.0074, 0.824], ["O", 0.5736, 0.4971, 0.6712], ["O", 0.0253, 0.3228, 0.5053], ["Al", 0.1373, 0.3511, 0.5528], ["Al", 0.6066, 0.8477, 0.4441], ["O", 0.064, 0.1073, 0.4874], ["O", 0.3496, 0.6385, 0.5312], ["O", 0.2051, 0.8768, 0.8377], ["H", 0.7451, 0.6721, 0.2051], ["H", 0.6571, 0.4303, 0.2535], ["H", 0.7983, 0.1737, 0.2224], ["H", 0.1387, 0.7654, 0.2821], ["H", 0.7733, 0.7956, 0.9146], ["H", 0.1567, 0.2155, 0.9015], ["H", 0.0876, 0.5302, 0.8768], ["H", 0.4937, 0.7022, 0.891]]}, "structure_after_r2scan": {"lattice_angstrom": [[11.46, 0.0, 0.0], [-5.73, 9.924, 0.0], [0.0, 0.0, 25.594]], "sites_fractional": [["Mo", 0.1194, 0.6448, 0.0632], ["Se", 0.786, 0.3121, 0.9982], ["Se", 0.7862, 0.3125, 0.1276], ["Mo", 0.2862, 0.9786, 0.0627], ["Se", 0.9532, 0.646, 0.998], ["Se", 0.9544, 0.6451, 0.1283], ["Mo", 0.1188, 0.1441, 0.0634], ["Se", 0.7831, 0.8115, 0.0021], ["Se", 0.7865, 0.8132, 0.1285], ["Mo", 0.2858, 0.4784, 0.0638], ["Se", 0.9514, 0.1436, 0.9986], ["Se", 0.9545, 0.1469, 0.1289], ["Mo", 0.4532, 0.8118, 0.0638], ["Se", 0.12, 0.4782, 0.9984], ["Se", 0.1186, 0.4781, 0.1286], ["Mo", 0.4535, 0.3109, 0.064], ["Se", 0.1186, 0.9781, 0.9978], ["Se", 0.1214, 0.9786, 0.1281], ["Mo", 0.6167, 0.6429, 0.0649], ["Se", 0.288, 0.3116, 0.9998], ["Se", 0.2857, 0.3109, 0.1287], ["Mo", 0.7858, 0.981, 0.0647], ["Se", 0.4525, 0.6443, 0.9992], ["Se", 0.4508, 0.6445, 0.1295], ["Mo", 0.6187, 0.1449, 0.0633], ["Se", 0.287, 0.8113, 0.9982], ["Se", 0.2855, 0.8118, 0.1281], ["Mo", 0.7867, 0.4797, 0.0632], ["Se", 0.4531, 0.1457, 0.998], ["Se", 0.452, 0.1435, 0.1285], ["Mo", 0.9543, 0.812, 0.0637], ["Se", 0.619, 0.4789, 0.9989], ["Se", 0.6192, 0.4761, 0.1289], ["Mo", 0.9532, 0.3115, 0.0632], ["Se", 0.6199, 0.9788, 0.9988], ["Se", 0.6183, 0.9796, 0.1292], ["Al", 0.1267, 0.2799, 0.4545], ["O", 0.5339, 0.016, 0.846], ["O", 0.9683, 0.2715, 0.6669], ["O", 0.8008, 0.1644, 0.353], ["O", 0.3526, 0.9505, 0.5557], ["O", 0.7569, 0.9523, 0.6472], ["Al", 0.6888, 0.6221, 0.2955], ["Al", 0.7447, 0.5475, 0.8166], ["Al", 0.6211, 0.2119, 0.8418], ["Al", 0.2113, 0.8524, 0.4316], ["O", 0.7599, 0.9702, 0.8142], ["Al", 0.2073, 0.4627, 0.3582], ["O", 0.458, 0.1819, 0.8322], ["O", 0.7475, 0.7037, 0.589], ["O", 0.2042, 0.2014, 0.4097], ["O", 0.462, 0.5589, 0.7376], ["O", 0.881, 0.8289, 0.8882], ["Al", 0.6494, 0.6222, 0.7346], ["O", 0.816, 0.6436, 0.4131], ["Al", 0.4364, 0.3822, 0.5125], ["O", 0.4799, 0.5019, 0.4621], ["O", 0.5103, 0.89, 0.5836], ["O", 0.8541, 0.7488, 0.3192], ["O", 0.7271, 0.3276, 0.6797], ["O", 0.5736, 0.1453, 0.313], ["Al", 0.4539, 0.568, 0.3223], ["O", 0.2739, 0.7101, 0.6195], ["O", 0.9775, 0.1197, 0.3163], ["O", 0.4326, 0.2605, 0.7039], ["O", 0.7945, 0.1621, 0.7332], ["Al", 0.0789, 0.0656, 0.2867], ["O", 0.2088, 0.3028, 0.7112], ["Al", 0.9149, 0.7989, 0.3824], ["O", 0.0373, 0.3936, 0.3349], ["O", 0.3151, 0.4014, 0.3342], ["O", 0.0861, 0.7503, 0.593], ["O", 0.5366, 0.9242, 0.4853], ["Al", 0.0487, 0.7022, 0.5259], ["O", 0.0515, 0.7577, 0.7413], ["O", 0.6959, 0.6717, 0.8048], ["O", 0.0817, 0.8639, 0.3993], ["O", 0.5947, 0.5955, 0.3633], ["O", 0.2203, 0.4579, 0.4268], ["O", 0.0261, 0.4381, 0.8647], ["O", 0.8949, 0.9354, 0.5657], ["Al", 0.3247, 0.0787, 0.7148], ["O", 0.518, 0.4503, 0.5678], ["Al", 0.8577, 0.0981, 0.6861], ["Al", 0.1422, 0.3337, 0.6512], ["Al", 0.9171, 0.3806, 0.5073], ["Al", 0.0524, 0.0743, 0.5544], ["Al", 0.8011, 0.8377, 0.8325], ["Al", 0.95, 0.7748, 0.2593], ["Al", 0.8838, 0.079, 0.39], ["O", 0.4698, 0.7913, 0.7846], ["O", 0.697, 0.7548, 0.4715], ["O", 0.9361, 0.9594, 0.4001], ["O", 0.2389, 0.1351, 0.3071], ["O", 0.1818, 0.0363, 0.5688], ["Al", 0.5852, 0.8971, 0.8338], ["O", 0.1725, 0.053, 0.7408], ["O", 0.3791, 0.9864, 0.7551], ["Al", 0.1279, 0.3621, 0.844], ["O", 0.338, 0.6274, 0.337], ["O", 0.1418, 0.2925, 0.9013], ["Al", 0.5298, 0.2546, 0.4392], ["Al", 0.847, 0.143, 0.7956], ["O", 0.7896, 0.2373, 0.8308], ["Al", 0.1405, 0.911, 0.6182], ["O", 0.0093, 0.529, 0.6698], ["O", 0.9878, 0.5303, 0.5468], ["O", 0.2915, 0.9717, 0.6563], ["O", 0.7601, 0.2374, 0.5123], ["O", 0.3117, 0.8433, 0.3858], ["Al", 0.8372, 0.8458, 0.633], ["O", 0.6421, 0.4387, 0.289], ["Al", 0.6715, 0.094, 0.4764], ["Al", 0.3882, 0.843, 0.7376], ["Al", 0.1085, 0.0283, 0.4332], ["O", 0.4763, 0.278, 0.3756], ["Al", 0.0446, 0.791, 0.8122], ["O", 0.0544, 0.7089, 0.2631], ["O", 0.5769, 0.9031, 0.3714], ["O", 0.2665, 0.4903, 0.8158], ["O", 0.4317, 0.2261, 0.4984], ["Al", 0.9757, 0.882, 0.7249], ["O", 0.0068, 0.9001, 0.654], ["O", 0.0305, 0.2203, 0.7994], ["O", 0.0099, 0.9399, 0.2433], ["O", 0.7863, 0.7618, 0.7002], ["Al", 0.6388, 0.5892, 0.4307], ["Al", 0.9097, 0.3372, 0.3874], ["O", 0.9265, 0.448, 0.4422], ["O", 0.2018, 0.7571, 0.489], ["O", 0.9526, 0.0418, 0.7194], ["O", 0.9502, 0.873, 0.7943], ["O", 0.552, 0.6257, 0.2682], ["Al", 0.3427, 0.6015, 0.6039], ["O", 0.9533, 0.4509, 0.7613], ["O", 0.2729, 0.3703, 0.5109], ["Al", 0.3587, 0.6108, 0.7723], ["Al", 0.6144, 0.3037, 0.3312], ["O", 0.1502, 0.4675, 0.6005], ["O", 0.5935, 0.143, 0.425], ["Al", 0.8058, 0.4883, 0.4192], ["O", 0.6788, 0.4841, 0.7539], ["Al", 0.0891, 0.5924, 0.6093], ["Al", 0.3795, 0.8961, 0.622], ["O", 0.5196, 0.6849, 0.6255], ["O", 0.9842, 0.2416, 0.4148], ["O", 0.884, 0.2588, 0.2393], ["Al", 0.313, 0.2521, 0.3555], ["O", 0.4794, 0.8905, 0.6793], ["O", 0.249, 0.6698, 0.7384], ["Al", 0.3592, 0.5571, 0.4703], ["Al", 0.6156, 0.072, 0.3618], ["O", 0.7576, 0.0211, 0.4419], ["Al", 0.3948, 0.8245, 0.526], ["Al", 0.3113, 0.0602, 0.5241], ["Al", 0.8814, 0.3511, 0.7004], ["Al", 0.816, 0.7847, 0.5257], ["Al", 0.8886, 0.4312, 0.8277], ["Al", 0.5828, 0.8582, 0.6362], ["O", 0.4511, 0.706, 0.4322], ["O", 0.3252, 0.4502, 0.639], ["Al", 0.6159, 0.3731, 0.6998], ["O", 0.9225, 0.6152, 0.8282], ["Al", 0.1037, 0.16, 0.7496], ["Al", 0.9284, 0.2362, 0.2995], ["Al", 0.3918, 0.4067, 0.6951], ["Al", 0.407, 0.772, 0.3771], ["O", 0.6117, 0.7961, 0.8777], ["Al", 0.0689, 0.614, 0.7301], ["O", 0.2431, 0.0055, 0.4625], ["O", 0.718, 0.3971, 0.848], ["O", 0.7768, 0.3822, 0.3648], ["Al", 0.5893, 0.5775, 0.6107], ["O", 0.7895, 0.6526, 0.2324], ["O", 0.6515, 0.4259, 0.4511], ["O", 0.1028, 0.2178, 0.5951], ["O", 0.9423, 0.7561, 0.5041], ["Al", 0.3697, 0.0072, 0.8258], ["O", 0.5805, 0.4995, 0.6715], ["O", 0.0357, 0.3283, 0.5059], ["Al", 0.1473, 0.356, 0.5535], ["Al", 0.6154, 0.8507, 0.4447], ["O", 0.0703, 0.1095, 0.4879], ["O", 0.3594, 0.6428, 0.5316], ["O", 0.2061, 0.8802, 0.8386], ["H", 0.7507, 0.677, 0.2039], ["H", 0.6632, 0.432, 0.2529], ["H", 0.7998, 0.1964, 0.2232], ["H", 0.1489, 0.7632, 0.2698], ["H", 0.8343, 0.8094, 0.9209], ["H", 0.1848, 0.2393, 0.902], ["H", 0.0546, 0.483, 0.8981], ["H", 0.5415, 0.7124, 0.8918]]}, "definitions": "The barrier for holes is the channel's valence edge less the insulator's, and that for electrons is the insulator's conduction edge less the channel's. By our own rule, the glass's valence edge passes over one filled level for every 20 anions, which in oxides usually puts it 0.2 to 0.7 eV under the highest, and with nitrogen can put it further. Its conduction edge passes over up to as many empty levels that are spread over fewer than ten atoms.", "run_times": ["r²SCAN and HSE06 on the channel in our DFT code, 2 runs (3 to 12 atoms): 10 to 58 s each on 16 vCPUs (AMD EPYC).", "melt, quench and vibrations of the glass with PET-MAD, 6 runs (125 atoms): 1,840 to 2,189 s each on 4 vCPUs (Intel Xeon).", "r²SCAN relaxation of the glass in our DFT code, 6 runs (125 atoms): 111 to 282 s each on 16 vCPUs (AMD EPYC, Intel Xeon).", "levels of the glass in our DFT code, once with HSE06 and twice with dielectric-dependent PBE0, 6 runs (125 atoms): 141 to 354 s each on 16 vCPUs (AMD EPYC, Intel Xeon).", "melt and quench of the film with PET-MAD, 16 runs (157 atoms): 1,715 to 5,771 s each on 4 vCPUs (AMD EPYC).", "relaxation of the sheet on the film with PET-MAD and D3, 16 runs (193 atoms): 701 to 1,358 s each on 4 vCPUs (AMD EPYC).", "r²SCAN+rVV10 relaxation of the stack in our DFT code, 16 runs (193 atoms): 76 to 397 s each on 16 vCPUs (AMD EPYC, Intel Xeon)."]}